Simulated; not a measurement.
{"formula": "K3ReCl7", "space_group": "Cm", "property": "refractive index and optical absorption", "method": {"name": "r²SCAN+rVV10 by independent particles, moved to HSE06's gap, without excitons, local fields, phonons or spin–orbit coupling", "program": "dft", "known_error": "We have no test on magnets, and in our tests on 54 other crystals with direct gaps over 1.2 eV, it missed the refractive index measured below the gap by 3% on average."}, "notes": ["In a magnet one shift for all transitions is crude, and those within an ion's own shell, which colour many such crystals, are missing. If p, d or f levels of Re form a band edge, spin–orbit coupling mixes them, which can brighten a weak or forbidden transition, though not one that parity forbids, and can shrink the spread between polarisations.", "Spin–orbit coupling, which is left out, may change the gap and this spectrum.", "The onsets share the error of HSE06's gap. In our one test on a magnet of a 4d or 5d metal HSE06's gap was about 2 eV wider than the measured one, and in 44 magnetic insulators of 3d metals it missed by 0.7 eV on average.", "The remaining notes are on the crystal's structure and ground state.", "Without a U, the gap in r²SCAN+rVV10 of a compound with moments on an open d shell can be several times too narrow.", "With spin–orbit coupling a gap in r²SCAN+rVV10 is usually too narrow, so it needn't be nearer the real one than the gap without.", "The magnetic orders were compared without spin–orbit coupling, which is strong on Re, and can change which is lowest.", "r²SCAN+rVV10 can choose the wrong magnetic order, or give one to a crystal that really has none."], "caution": "The crystal's structure or ground state is in some doubt; see the notes after the results.", "values": {"refractive_index_at_long_wavelengths": 1.76, "electronic_permittivity": 3.08, "refractive_index_at_589_nm": 1.8, "refractive_index_at_589_nm_by_polarisation": {"at 15° from c": 1.79, "at 32° from a": 1.8, "along b": 1.82}, "birefringence_at_long_wavelengths": 0.02, "birefringence_at_589_nm": 0.029, "abbe_number": 19, "onset_of_direct_absorption_at_1_per_μm_eV": 3.13, "onset_above_band_gap_eV": 0.01, "onset_of_direct_absorption_at_10_per_μm_eV": 4.07, "direct_absorption_at_589_nm_per_μm": 0, "efficiency_of_an_ideal_solar_cell_0.5_μm_thick_by_direct_absorption_percent": 1.9}, "structure": {"cell": {"a": 8.729, "b": 9.341, "c": 8.062, "beta": 107.21}, "sites": [["K", "2a", 0, 0, 0], ["K", "4b", 0.0628, 0.2691, 0.5498], ["Re", "2a", 0.4825, 0, 0.0604], ["Cl", "2a", 0.3525, 0, 0.2857], ["Cl", "2a", 0.6137, 0, 0.8444], ["Cl", "2a", 0.8825, 0, 0.6059], ["Cl", "4b", 0.1546, 0.3183, 0.2106], ["Cl", "4b", 0.3072, 0.1768, 0.9004]], "relaxed_in": "r²SCAN+rVV10", "starting_structure": "a calculated one from the Alexandria database"}, "ground_state": {"method": "r²SCAN+rVV10", "program": "dft", "energy_above_hull_meV_per_atom": 83, "magnetic_order": "antiferromagnetic"}, "notes_on_the_results": {"notes": ["Every transition is moved up by 1.08 eV, which makes the least direct gap 3.13 eV, as in HSE06. That is also its band gap, to within 0.02 eV.", "The transition across r²SCAN+rVV10's least direct gap is weak: its Kane energy 2|p|²/m is 0.04 eV, as a mean over polarisations. The first transition at that point whose mean Kane energy is 1 eV or more lies 2.26 eV higher.", "Some polarisation reaches 1 per μm at 3.13 eV, and at 3.23 eV all of them do, a spread of 0.10 eV. The first polarisation lies along b and the last at 8° from c, 90° apart.", "Up to 10 eV, the mean ε₂, smoothed by 0.1 eV, has 8 peaks, of which the lowest in energy and the most prominent are 0.50 at 3.3 eV, 3.1 at 5.4 eV, 2.4 at 6.8 eV and 3.5 at 8.7 eV.", "Sunlight (AM1.5G) offers 1.3 mA/cm² above the band gap of 3.12 eV, of which a film 500 nm thick on a mirror, with no reflection at its front, absorbs 0.7. With only the radiative loss of a perfect absorber with that gap, a film's efficiency would be 1.9%.", "The remaining notes are on the crystal's structure and ground state.", "The crystal's relaxation moved far from the starting structure."]}, "run_times": {"this_property": ["HSE06 single point with band energies (22 atoms, 18 k-points, bands at 5 k-points, spin-polarised): 96 s on 32 vCPUs (Intel Xeon).", "r²SCAN+rVV10 single point with independent-particle optics (22 atoms, 72 k-points, 212 bands, k·p interpolation between the k-points, spin-polarised): 3.8 min on 16 vCPUs (Intel Xeon).", "r²SCAN+rVV10 single point with independent-particle optics (22 atoms, 72 k-points, 1 k-point for the optics, 51 empty bands, spin-polarised): 79 s on 16 vCPUs (Intel Xeon).", "Together these used 2.2 vCPU-hours."]}}